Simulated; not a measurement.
{"material": "amorphous SiO₂/largely crystalline HfO₂ with an oxide layer of 50% Mg and 50% W", "family": "dipole layers between amorphous silica and largely crystalline hafnia", "design": {"dopant": "Mg", "codopant": "W", "share": 50}, "added_cations_1e14_per_cm2": {"Mg": 3.63, "W": 3.63}, "method": "Learned potentials made this structure. NEP89 quenched the two films, and PET-MAD relaxed them, and then, with every mass set to 25 u, melted the middle of the stack at 5000 K, held it at 3200 K for 4.5 ps, cooled it to 1400 K in 9 ps and then to 100 K, and relaxed it. r²SCAN at 500 eV (PAW, Γ point, dipole correction) then relaxed it for up to 12 steps, towards 0.12 eV/Å. Atoms tagged 0 stayed where the potentials put them, and those tagged 2 moved as one body. The undoped stacks' and crystalline oxides' values were calculated beforehand in the DFT code, with the same PAW files. A threshold shift is the vacuum step of a blank, which is the same stack with a layer of HfO₂, less this stack's.", "check_against_measurements": "This method missed its check: for six elements, differences between mean shifts were 0.32 V off, where 0.25 was allowed and predicting no change gives 0.44. That supports a large change's direction, and not its size. The other quantities are unchecked. No measured shift was compared for W.", "limits": "There is no silicon channel, gate metal or fixed charge, and the layer was put at the interface by hand. The potentials have no explicit long-range electrostatics. PET-MAD's energies favour large dipoles more than r²SCAN's do, so it probably exaggerates differences between layers. The slab's free faces can set its gap. The melt's height is fixed by an assumed volume for each oxide, which the added thickness mostly repeats.", "note": "This is one small glass. Its step scatters from glass to glass by 0.6 to 1.2 V, depending on the layer, so only the mean of many is a prediction. A state's shares are as the DFT code divides it among the atoms, and another division would give other shares.", "zero_of_the_shifts": "The blank only adds HfO₂ to HfO₂, which should shift nothing, yet its vacuum step lies 0.26 ± 0.05 V from that of the stack with no layer, for an unknown cause. So the zero of these shifts is unsure by about that much, and those from the blank were mostly more negative than the measured ones. This layer's mean shift is negative from the blank and positive from the stack with no layer, so the calculation doesn't show which way it moves a threshold.", "threshold_shift_of_all_cells_V": {"mean": -0.218, "standard_error": 0.084, "cells": 128, "mean_from_the_stack_with_no_layer": 0.047}, "r2SCAN": {"vacuum_step_hafnia_less_silica_eV": -0.214, "slab_gap_eV": 3.221, "highest_filled_state_shares": {"Si": 0.0, "O": 0.95, "Hf": 0.05, "Mg": 0.0, "W": 0.0}, "lowest_empty_state_shares": {"Si": 0.01, "O": 0.37, "Hf": 0.03, "Mg": 0.01, "W": 0.58}, "threshold_shift_V": -1.698, "largest_force_left_eV_per_angstrom": 0.089, "dopants": {"Mg": {"effective_coordination_number": 4.09, "oxygen_bond_angstrom": 2.03, "share_of_its_oxygens_on_Si": 0.31, "share_of_its_oxygens_on_Hf": 0.31}, "W": {"effective_coordination_number": 4.24, "oxygen_bond_angstrom": 1.808, "share_of_its_oxygens_on_Si": 0.17, "share_of_its_oxygens_on_Hf": 0.39}}, "Si_O_Si_bridges": 45, "oxygens_on_one_Si": 6, "O_O_bonds": 0}, "structure_from_the_learned_potentials": {"cell_angstrom": [10.5, 10.5, 29.0], "elements": "Si Si O O O O Si Si O Si Si Si O O Si O O O O O Si Si Si O Si Si O O Si Si O Si O O O O O Si Si O O O O O O O O O O O Si O Si O O O Si O O O Si O O O O O O O O Si Si O O O O O O O O Hf Hf O Hf Hf O O Hf O O Hf Hf O O O Hf O O O O O O O Hf O O Hf Hf Hf Hf O O Hf Hf O O O Hf Hf O O O O O O Hf O O Hf Hf O O O O Hf O O Hf O O O Hf O Hf O Mg O O W O O O O O W Mg O O O O O O O Mg O O Mg W W", "tags": "010100010111011111010101011000001110111100011011101101011010000110011010122222112222222112211212121211111112222112212221112122121212211111221111111111111111111111111111", "positions_angstrom": [[0.085, 1.847, 6.088], [1.018, 8.153, 9.14], [5.733, 1.923, 8.75], [1.301, 2.82, 11.177], [9.48, 2.924, 5.456], [9.494, 8.159, 6.028], [8.336, 3.964, 6.083], [1.792, 8.907, 11.989], [6.788, 7.422, 5.798], [2.892, 3.182, 11.118], [6.896, 1.996, 9.858], [3.732, 0.678, 12.848], [6.843, 3.628, 5.509], [6.258, 8.484, 11.67], [5.853, 7.151, 10.711], [3.035, 4.672, 11.715], [5.786, 7.051, 14.079], [0.704, 9.432, 13.002], [8.656, 5.58, 5.979], [9.815, 8.379, 15.249], [0.212, 9.227, 6.379], [0.026, 3.846, 11.144], [4.4, 2.756, 8.355], [9.294, 3.432, 12.111], [8.275, 7.118, 6.46], [8.64, 7.436, 9.572], [1.388, 9.064, 10.415], [4.267, 8.167, 5.016], [3.259, 9.254, 5.766], [3.869, 7.798, 8.135], [1.657, 8.867, 5.655], [5.261, 3.991, 5.77], [6.341, 1.995, 15.785], [7.387, 6.634, 10.301], [2.247, 7.323, 12.057], [4.216, 2.88, 5.145], [4.87, 7.68, 9.496], [6.743, 0.849, 12.49], [5.735, 5.648, 13.306], [3.554, 3.219, 9.641], [1.594, 2.156, 5.539], [10.28, 0.24, 5.892], [2.362, 7.375, 8.563], [5.249, 6.063, 11.728], [3.193, 9.789, 12.226], [8.092, 7.309, 8.08], [8.362, 1.637, 9.259], [3.654, 1.987, 11.924], [7.012, 3.39, 10.711], [3.715, 9.208, 7.337], [7.682, 3.608, 12.209], [8.589, 8.856, 10.424], [5.203, 6.975, 5.695], [7.272, 4.983, 12.935], [8.313, 3.641, 7.664], [7.846, 10.165, 12.77], [7.864, 8.802, 11.867], [0.012, 2.103, 7.689], [10.253, 7.134, 9.49], [4.516, 6.73, 7.135], [3.172, 1.799, 5.816], [5.078, 5.465, 5.07], [3.427, 1.845, 7.427], [0.561, 5.303, 11.635], [9.961, 3.78, 9.631], [3.462, 0.288, 5.259], [4.916, 3.97, 7.382], [7.18, 2.278, 13.043], [6.512, 0.826, 10.903], [9.313, 2.744, 8.557], [1.98, 5.754, 12.326], [0.502, 9.185, 7.997], [3.722, 9.743, 16.421], [4.326, 4.205, 22.171], [1.85, 2.45, 23.929], [4.658, 5.955, 23.983], [9.908, 2.448, 23.983], [1.85, 5.952, 23.929], [5.694, 9.371, 20.005], [9.411, 2.513, 18.749], [3.216, 9.452, 22.456], [7.098, 9.454, 23.927], [5.804, 7.701, 23.557], [0.552, 4.197, 23.558], [4.326, 0.703, 22.172], [1.798, 7.703, 21.97], [0.551, 7.699, 23.557], [3.101, 5.633, 16.487], [0.123, 7.771, 18.402], [0.554, 0.698, 23.558], [8.466, 9.451, 22.456], [8.192, 4.268, 18.336], [5.663, 2.517, 20.022], [9.578, 0.7, 22.171], [4.148, 2.49, 18.625], [7.049, 7.698, 21.97], [3.145, 0.943, 14.316], [1.85, 9.45, 23.929], [0.437, 9.444, 20.226], [7.1, 5.954, 23.93], [10.302, 0.666, 18.432], [2.975, 9.522, 20.238], [6.797, 4.251, 19.758], [7.883, 9.656, 17.435], [8.169, 2.424, 20.33], [1.552, 7.699, 19.878], [1.501, 4.152, 19.925], [3.215, 5.954, 22.456], [5.801, 0.701, 23.558], [4.658, 9.451, 23.982], [7.096, 2.45, 23.927], [4.203, 9.349, 18.581], [9.585, 5.886, 18.529], [9.909, 5.949, 23.98], [1.798, 4.202, 21.973], [5.343, 4.165, 17.961], [8.465, 2.448, 22.457], [8.466, 5.949, 22.455], [4.656, 2.455, 23.984], [8.182, 9.524, 20.252], [2.932, 2.337, 20.304], [0.414, 5.928, 20.067], [9.576, 4.197, 22.172], [2.093, 5.612, 13.929], [3.216, 2.454, 22.456], [7.048, 0.701, 21.971], [0.375, 2.404, 20.234], [5.801, 4.203, 23.559], [9.449, 9.319, 18.708], [7.046, 4.203, 21.973], [8.165, 5.911, 20.345], [1.798, 0.704, 21.971], [9.577, 7.7, 22.168], [6.777, 7.59, 19.843], [7.834, 6.56, 15.701], [5.599, 5.919, 19.881], [6.712, 0.735, 19.788], [0.271, 5.955, 16.729], [4.327, 7.703, 22.169], [9.908, 9.449, 23.982], [1.426, 0.683, 19.897], [8.116, 7.412, 18.35], [4.018, 5.903, 18.475], [8.813, 0.763, 15.288], [6.936, 8.015, 16.741], [2.902, 4.152, 18.534], [2.943, 5.971, 20.289], [1.54, 5.226, 15.675], [7.715, 1.476, 18.012], [1.349, 3.528, 15.762], [8.526, 7.67, 12.827], [6.452, 9.661, 15.455], [3.741, 2.335, 16.516], [7.352, 0.608, 16.246], [5.605, 8.882, 13.834], [0.152, 4.044, 18.386], [10.145, 5.651, 14.332], [5.333, 0.31, 13.144], [1.105, 0.421, 15.904], [5.014, 4.499, 14.128], [5.22, 0.663, 18.335], [5.433, 7.714, 18.033], [5.159, 3.633, 15.825], [2.918, 7.691, 18.39], [2.617, 0.782, 18.173], [10.372, 10.161, 14.564], [9.044, 6.992, 14.498], [2.812, 0.75, 16.178]]}, "structure_after_r2SCAN": {"cell_angstrom": [10.5, 10.5, 29.0], "elements": "Si Si O O O O Si Si O Si Si Si O O Si O O O O O Si Si Si O Si Si O O Si Si O Si O O O O O Si Si O O O O O O O O O O O Si O Si O O O Si O O O Si O O O O O O O O Si Si O O O O O O O O Hf Hf O Hf Hf O O Hf O O Hf Hf O O O Hf O O O O O O O Hf O O Hf Hf Hf Hf O O Hf Hf O O O Hf Hf O O O O O O Hf O O Hf Hf O O O O Hf O O Hf O O O Hf O Hf O Mg O O W O O O O O W Mg O O O O O O O Mg O O Mg W W", "tags": "010100010111011111010101011000001110111100011011101101011010000110011010122222112222222112211212121211111112222112212221112122121212211111221111111111111111111111111111", "positions_angstrom": [[0.085, 1.847, 6.088], [1.009, 8.131, 9.125], [5.733, 1.923, 8.75], [1.287, 2.701, 11.093], [9.48, 2.924, 5.456], [9.494, 8.159, 6.028], [8.336, 3.964, 6.083], [1.852, 8.695, 11.925], [6.788, 7.422, 5.798], [2.882, 3.03, 11.12], [6.9, 1.933, 9.857], [3.74, 0.461, 12.768], [6.843, 3.628, 5.509], [6.212, 8.305, 11.672], [5.848, 6.989, 10.676], [3.018, 4.454, 11.865], [5.703, 6.78, 14.072], [0.767, 9.078, 12.99], [8.656, 5.58, 5.979], [9.683, 7.846, 15.134], [0.212, 9.227, 6.379], [0.038, 3.749, 11.118], [4.4, 2.756, 8.355], [9.321, 3.302, 12.078], [8.275, 7.118, 6.46], [8.639, 7.357, 9.569], [1.389, 9.033, 10.398], [4.267, 8.167, 5.016], [3.259, 9.254, 5.766], [3.869, 7.798, 8.135], [1.657, 8.867, 5.655], [5.261, 3.991, 5.77], [6.16, 1.528, 15.646], [7.386, 6.506, 10.253], [2.366, 7.135, 11.804], [4.216, 2.88, 5.145], [4.866, 7.6, 9.493], [6.766, 0.695, 12.459], [5.704, 5.388, 13.263], [3.575, 3.202, 9.661], [1.594, 2.156, 5.539], [10.28, 0.24, 5.892], [2.362, 7.375, 8.563], [5.272, 5.86, 11.674], [3.298, 9.51, 12.174], [8.092, 7.309, 8.08], [8.366, 1.619, 9.232], [3.599, 1.758, 11.834], [7.004, 3.308, 10.741], [3.715, 9.208, 7.337], [7.717, 3.454, 12.221], [8.534, 8.756, 10.418], [5.203, 6.975, 5.695], [7.321, 4.848, 12.958], [8.313, 3.641, 7.664], [7.861, 10.007, 12.715], [7.828, 8.624, 11.866], [0.012, 2.103, 7.689], [10.26, 7.092, 9.466], [4.516, 6.73, 7.135], [3.172, 1.799, 5.816], [5.078, 5.465, 5.07], [3.427, 1.845, 7.427], [0.587, 5.197, 11.589], [9.951, 3.781, 9.617], [3.462, 0.288, 5.259], [4.916, 3.97, 7.382], [7.235, 2.113, 13.028], [6.546, 0.728, 10.865], [9.313, 2.744, 8.557], [1.995, 5.644, 12.286], [0.502, 9.185, 7.997], [3.451, 9.179, 16.212], [4.044, 3.57, 21.974], [1.567, 1.815, 23.732], [4.376, 5.32, 23.786], [9.626, 1.813, 23.786], [1.568, 5.318, 23.732], [5.408, 8.737, 19.812], [9.169, 1.883, 18.573], [2.933, 8.817, 22.259], [6.816, 8.819, 23.73], [5.521, 7.066, 23.36], [0.27, 3.562, 23.361], [4.044, 0.068, 21.975], [1.516, 7.068, 21.773], [0.269, 7.064, 23.36], [3.209, 4.966, 16.269], [-0.128, 7.144, 18.179], [0.272, 0.063, 23.361], [8.184, 8.816, 22.258], [7.956, 3.638, 18.14], [5.408, 1.882, 19.872], [9.296, 0.065, 21.974], [3.912, 1.893, 18.486], [6.766, 7.064, 21.773], [3.065, 0.592, 14.197], [1.567, 8.815, 23.732], [0.152, 8.805, 20.014], [6.818, 5.319, 23.733], [10.044, 0.03, 18.226], [2.69, 8.901, 20.01], [6.562, 3.618, 19.573], [7.558, 9.064, 17.265], [7.913, 1.806, 20.144], [1.289, 7.075, 19.668], [1.247, 3.522, 19.721], [2.933, 5.32, 22.259], [5.519, 0.066, 23.361], [4.375, 8.816, 23.785], [6.814, 1.815, 23.73], [3.951, 8.723, 18.374], [9.346, 5.257, 18.32], [9.627, 5.314, 23.783], [1.516, 3.567, 21.776], [5.143, 3.555, 17.858], [8.183, 1.813, 22.26], [8.184, 5.314, 22.258], [4.373, 1.82, 23.787], [7.907, 8.888, 20.053], [2.654, 1.723, 20.116], [0.155, 5.297, 19.851], [9.294, 3.562, 21.975], [1.989, 5.779, 13.894], [2.934, 1.819, 22.258], [6.766, 0.066, 21.774], [0.109, 1.772, 20.043], [5.518, 3.568, 23.362], [9.171, 8.678, 18.496], [6.764, 3.568, 21.776], [7.926, 5.279, 20.132], [1.516, 0.069, 21.774], [9.295, 7.065, 21.971], [6.542, 6.982, 19.639], [7.748, 6.003, 15.614], [5.363, 5.314, 19.732], [6.44, 0.098, 19.616], [0.328, 5.299, 16.609], [4.045, 7.068, 21.972], [9.626, 8.814, 23.785], [1.151, 0.047, 19.699], [7.884, 6.808, 18.16], [3.818, 5.296, 18.345], [8.619, 0.244, 15.233], [6.62, 7.446, 16.458], [2.663, 3.56, 18.346], [2.674, 5.355, 20.107], [1.591, 4.815, 15.459], [7.443, 0.874, 17.884], [1.413, 3.161, 15.072], [8.48, 7.44, 12.734], [6.191, 9.22, 15.253], [3.546, 1.833, 16.391], [7.106, 0.092, 16.112], [5.305, 8.581, 13.623], [-0.09, 3.402, 18.172], [10.024, 5.219, 14.164], [5.341, 0.16, 13.055], [0.92, 0.068, 15.68], [5.028, 4.161, 14.001], [4.961, 0.049, 18.147], [5.194, 7.097, 17.838], [4.947, 3.204, 15.721], [2.673, 7.053, 18.185], [2.369, 0.233, 17.984], [10.189, 9.663, 14.472], [8.87, 6.496, 14.343], [2.626, 0.255, 16.026]]}, "run_times": ["melt and quench of 2 cells with the learned potential PET-MAD, 64 runs (168 atoms): 2,163 to 6,279 s each on 4 vCPUs (AMD EPYC, Intel Xeon).", "r²SCAN relaxation, 128 runs (168 atoms): 108 to 1,215 s each on 16 vCPUs (AMD EPYC, Intel Xeon).", "HSE06 single point, 4 runs (168 atoms): 489 to 774 s each on 16 vCPUs (AMD EPYC)."]}